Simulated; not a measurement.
{"formula": "Bi3SbTe6", "space_group": "R-3m", "property": "a dopant's or impurity's charge states, levels and formation energy", "of": {"defect": "interstitial Pt"}, "series": ["Guests between the atoms in Bi3SbTe6 (R-3m)", "Pt between the atoms in different crystals"], "results": {"r²SCAN+rVV10": {"method": {"name": "r²SCAN+rVV10 supercell at one k-point, searched from several starting structures in PBEsol, with more supplied afterwards, corrected for its size, and set against HSE06's band edges, with the energies of the states that are stable or nearly so from a larger supercell of 120 atoms at four k-points", "program": "VASP 6.6.1 for the supercells and the alignment of the band edges, and our DFT code for the host's permittivities, gap in HSE06 and competing phases, with our own scripts for the search, the relaxations and the size correction", "known_error": "As it's run here, against 10 measured levels of interstitials (all in Si or Ge), this method was 0.08 eV off on average, or 7% of the gap (18% at worst), where guessing mid-gap is 27% off. Any that it didn't find in the gap (2) count as at its edge. That passed our mark. As it's run here, against 33 measured levels of 4d and 5d metals on a site (21 in Si or Ge), this method was 0.18 eV off on average, or 14% of the gap (35% at worst), and mostly too high, where guessing mid-gap is 26% off. Any that it didn't find in the gap (5) count as at its edge. That passed our mark. For impurities of all sorts it missed our pass mark in Ge, since it lacked over a fifth of the levels and it often mistook the change from one guest to another: 29 levels were 24% of the gap off on average, and mostly too high. The tests of the method as it's run here weren't blind: the calculation, and our rules for which values count, were refined after results on those cases had been seen, though nothing was fitted to them. Formation energies were checked only for 8 interstitial 3d metals in Si, and were 0.43 eV (16%) from measured ones on average, and mostly too low.", "formation_energies": "They are VASP's, all raised by 0.02 eV, which is our DFT code's difference from it on single points at a charge of 0, each with its own elements. That is because VASP's PAW files here are lighter."}, "values": {"host_band_gap_in_HSE06_eV": 0.7, "stable_charges": [4, 0], "further_charges_may_be_stable": true, "transition_levels": [{"charges": "+4/0", "above_valence_band_eV": 0.06, "below_conduction_band_eV": 0.64}], "formation_energy_with_fermi_level_at_valence_band_top_eV": {"+4": 1.67, "+3": 1.95, "+2": 1.89, "+1": 1.92, "0": 1.92}, "formation_energy_with_fermi_level_in_mid_gap_eV": 1.92, "growth_for_these_energies": {"favours_the_defect": "most", "chemical_potentials_from_elements_at_0_K_eV": {"Pt": -1.14}, "in_equilibrium_with": ["solid Sb₂Te₃ from the Materials Project", "solid PtTe₂ from the Materials Project", "solid PtSb₂ from the Materials Project"]}}, "bader_charges": {"method": "Bader's partition of r²SCAN+rVV10's density in our DFT code, on VASP's structures and spins, in units of e. They are usually much smaller than formal charges.", "by_the_cell's_charge": {"+4": {"guest": -0.27, "nearest_neighbours": [{"element": "Te", "count": 6, "mean_charge": -0.26, "in_the_perfect_crystal": -0.5}]}, "0": {"guest": -0.67, "nearest_neighbours": [{"element": "Bi", "count": 2, "mean_charge": 0.76, "in_the_perfect_crystal": 0.75}, {"element": "Sb", "count": 1, "mean_charge": 0.66, "in_the_perfect_crystal": 0.58}, {"element": "Te", "count": 3, "mean_charge": -0.37, "in_the_perfect_crystal": -0.53}]}}}, "second_code": {"method": "Our DFT code repeated the stable states in r²SCAN+rVV10 as single points on VASP's structures and spins, with its own PAW files and its own energies of the elements. It then searched each for a lower electronic state, with the spin free and the atoms held. The structures, the band edges, any change in a larger supercell and any hydrogen-like estimate are taken from the first calculation, so those aren't checked.", "levels_above_valence_band": {"(+4/0)": {"VASP_eV": 0.06, "dft_eV": 0.07, "difference_as_percent_of_the_gap": 1.4}}, "formation_energy_from_the_elements_in_mid_gap": {"VASP_eV": 0.76, "dft_eV": 0.78, "difference_as_percent": 2.1}, "search_by_charge": {"+4": "It found no state more than 0.05 eV lower.", "0": "It found no state more than 0.05 eV lower."}}}, "HSE06": {"method": {"name": "HSE06 supercell at one k-point, with the atoms relaxed from where r²SCAN+rVV10 left them after a search in PBEsol, and from the structures that were supplied afterwards, and corrected for its size, with r²SCAN+rVV10's changes of energy in a larger supercell of 120 atoms at four k-points", "program": "Our DFT code, after the semilocal runs in VASP 6.6.1, with our own scripts for the search, the relaxations and the size correction", "known_error": "As it's run here, against 9 measured levels of interstitials (all in Si or Ge), this method was 0.13 eV off on average, or 12% of the gap (28% at worst), where guessing mid-gap is 26% off. Any that it didn't find in the gap (2) count as at its edge. That missed our pass mark, since it lacked over a fifth of the levels. It gave no value for 1 more. As it's run here, against 33 measured levels of 4d and 5d metals on a site (21 in Si or Ge), this method was 0.12 eV off on average, or 10% of the gap (32% at worst), and mostly too high, where guessing mid-gap is 26% off. Any that it didn't find in the gap (6) count as at its edge. That passed our mark. For impurities of all sorts it missed our pass mark in Ge, since it lacked over a fifth of the levels and it often mistook the change from one guest to another: 30 levels were 24% of the gap off on average, and mostly too high. The tests of the method as it's run here weren't blind: the calculation, and our rules for which values count, were refined after results on those cases had been seen, though nothing was fitted to them."}, "values": {"host_band_gap_eV": 0.72, "stable_charges": [4, 1, 0], "further_charges_may_be_stable": true, "transition_levels": [{"charges": "+4/+1", "above_valence_band_eV": 0.12, "below_conduction_band_eV": 0.6}, {"charges": "+1/0", "above_valence_band_eV": 0.16, "below_conduction_band_eV": 0.56}]}}, "DD-RSH-CAM": {"method": {"name": "DD-RSH-CAM supercell at one k-point, with the atoms relaxed from where r²SCAN+rVV10 left them after a search in PBEsol, and from the structures that were supplied afterwards, and corrected for its size, with r²SCAN+rVV10's changes of energy in a larger supercell of 120 atoms at four k-points", "program": "Our DFT code, after the semilocal runs in VASP 6.6.1, with our own scripts for the search, the relaxations and the size correction", "known_error": "As it's run here, against 9 measured levels of interstitials (all in Si or Ge), this method was 0.23 eV off on average, or 20% of the gap (54% at worst), and mostly too high, where guessing mid-gap is 26% off. Any that it didn't find in the gap (2) count as at its edge. That missed our pass mark, since it lacked over a fifth of the levels. It gave no value for 1 more. As it's run here, against 31 measured levels of 4d and 5d metals on a site (21 in Si or Ge), this method was 0.17 eV off on average, or 13% of the gap (32% at worst), and mostly too high, where guessing mid-gap is 25% off. Any that it didn't find in the gap (6) count as at its edge. That passed our mark. It gave no value for 2 more. For impurities of all sorts it missed our pass mark in Ge, since it lacked over a fifth of the levels and it often mistook the change from one guest to another: 30 levels were 23% of the gap off on average, and mostly too high. The tests of the method as it's run here weren't blind: the calculation, and our rules for which values count, were refined after results on those cases had been seen, though nothing was fitted to them."}, "values": {"host_band_gap_eV": 0.56, "stable_charges": null, "transition_levels": [{"charges": "+1/0", "above_valence_band_eV": null, "below_conduction_band_eV": null}]}}}, "agreement": "The functionals r²SCAN+rVV10 and HSE06 agree that this defect can turn positive (a donor level), but not on its charges: in r²SCAN+rVV10 it is stable at a charge of +4 and 0; in HSE06 at +4, +1 and 0. A level counts here however deep it is, and needn't dope the crystal. Further charges may be stable in each. The defect has no settled list of charges in DD-RSH-CAM. No level has a value in two of them. Levels that aren't settled in DD-RSH-CAM are left out of this comparison, and may differ more. These results aren't independent: they share the structures that were supplied, the hybrids otherwise start from r²SCAN+rVV10's structures and spins, or from each other's, and try no other charge, and r²SCAN+rVV10 takes HSE06's band edges.", "formation_energy_from_the_elements_in_mid_gap": {"about": "The guest comes from its element at 0 K, and any atom that it replaces returns to its own, so no compound limits their chemical potentials. The Fermi level is in the middle of HSE06's gap, and each method has its own lowest charge there. The elements have r²SCAN's structures and magnetic orders in each method, but for weak moments and moves worth under 0.05 eV, and any change that r²SCAN found in a larger supercell is added in each. Unless it's noted otherwise, the r²SCAN and rev-vdW-DF2 values are VASP's, shifted by our DFT code's difference from it on single points in r²SCAN. The HSE06 value comes from the same code and supercells as its levels, with no dispersion forces. The rev-vdW-DF2 value comes from single points in VASP on r²SCAN's structures and spins, at each charge within 0.5 eV of the lowest in r²SCAN. HSE06's and rev-vdW-DF2's formation energies haven't been checked against measurements. HSE06's value rests on elemental Pt, and a hybrid is poorly suited to a metal with partly filled d bands.", "r²SCAN+rVV10": {"program": "VASP, shifted towards our DFT code", "charge": 0, "energy_eV": 0.78}, "HSE06": {"program": "our DFT code", "charge": 0, "energy_eV": 0.42, "by_charge_with_fermi_level_at_valence_band_top_eV": {"+4": -0.09, "+1": 0.27, "0": 0.42}}, "rev-vdW-DF2": {"program": "VASP, shifted towards our DFT code", "charge": 0, "energy_eV": 0.73}, "agreement": {"on_the_sign": "they agree", "spread_eV": 0.36, "spread_as_percent_of_the_mean_size": 56}}, "explaining_quantities": {"about": "These are for the first supercell, and the charges that came out stable, except those whose energy is only an estimate. Each functional relaxes from the last one's structure, and stops once it's predicted to gain under 8 meV more (16 in r²SCAN, after its first step), so distances may be a few hundredths of an Å off its own minimum, or still the last one's. One k-point can split bonds that should be equal, by as much as 6% for a soft centre in a narrow gap, and so a splitting of that size doesn't show a real distortion. A guest's move off its site may be false too. Orbitals are Kohn–Sham ones at the supercell's one k-point, which misses the band edges, and count from that functional's own valence-band top with no correction for the cell's charge, so they aren't transition levels. The nearest atoms needn't all be bonded.", "host_band_edges_on_r²SCAN+rVV10's_structure_with_the_mean_potentials_aligned": {"r²SCAN+rVV10": {"valence_band_top_eV": 0.0, "conduction_band_bottom_eV": 0.53}, "HSE06": {"valence_band_top_eV": -0.16, "conduction_band_bottom_eV": 0.54}}, "host_static_permittivity_in_r²SCAN_principal_values": [25.4, 127.7, 127.7], "r²SCAN+rVV10": {"moments_and_shares": "within VASP's atomic spheres", "by_charge": {"+4": {"no_atom_moved_in_this_functional": true, "nearest_atoms_Å": {"Te": [2.73, 2.74, 2.74, 2.74, 2.74, 2.77]}, "largest_move_of_a_host_atom_Å": 3.15, "the_cell's_moment_μB": 0, "highest_filled_orbital": {"eV": -0.33, "percent_on_the_guest": 1}, "lowest_empty_orbital": {"eV": 0.39, "percent_on_the_guest": 28}}, "0": {"nearest_atoms_Å": {"Sb": [2.57], "Te": [2.71, 2.72, 2.74], "Bi": [2.98, 3.0]}, "largest_move_of_a_host_atom_Å": 0.46, "the_cell's_moment_μB": 0, "highest_filled_orbital": {"eV": -0.19, "percent_on_the_guest": 17}, "lowest_empty_orbital": {"eV": 0.94, "percent_on_the_guest": 7}}}}, "HSE06": {"moments_and_shares": "Hirshfeld's and Voronoi's, in our DFT code", "by_charge": {"+4": {"nearest_atoms_Å": {"Te": [2.7, 2.71, 2.71, 2.71, 2.71, 2.75]}, "largest_move_of_a_host_atom_Å": 3.17, "the_cell's_moment_μB": 0, "highest_filled_orbital": {"eV": -0.29, "percent_on_the_guest": 1}, "lowest_empty_orbital": {"eV": 0.77, "percent_on_the_guest": 14}}, "+1": {"nearest_atoms_Å": {"Te": [2.78, 2.78, 2.81, 2.81, 2.81, 2.81], "Sb": [3.33, 3.34]}, "largest_move_of_a_host_atom_Å": 0.14, "the_cell's_moment_μB": 1, "moment_on_the_guest_μB": 0.27, "highest_filled_orbital": {"eV": 0.04, "percent_on_the_guest": 13}, "lowest_empty_orbital": {"eV": 0.46, "percent_on_the_guest": 18}}, "0": {"nearest_atoms_Å": {"Sb": [2.56], "Te": [2.69, 2.72, 2.73], "Bi": [2.98, 3.0]}, "largest_move_of_a_host_atom_Å": 0.47, "the_cell's_moment_μB": 0, "highest_filled_orbital": {"eV": -0.14, "percent_on_the_guest": 10}, "lowest_empty_orbital": {"eV": 1.23, "percent_on_the_guest": 3}}}}, "DD-RSH-CAM": {"moments_and_shares": "Hirshfeld's and Voronoi's, in our DFT code", "by_charge": {"+1": {"is_settled": false, "nearest_atoms_Å": {"Te": [2.79, 2.79, 2.82, 2.82, 2.82, 2.82], "Sb": [3.34, 3.34]}, "largest_move_of_a_host_atom_Å": 0.15, "the_cell's_moment_μB": 1, "moment_on_the_guest_μB": 0.27, "highest_filled_orbital": {"eV": -0.08, "percent_on_the_guest": 11}, "lowest_empty_orbital": {"eV": 0.32, "percent_on_the_guest": 17}}, "0": {"is_settled": false, "nearest_atoms_Å": {"Sb": [2.56], "Te": [2.7, 2.73, 2.74], "Bi": [2.99, 3.01]}, "largest_move_of_a_host_atom_Å": 0.47, "the_cell's_moment_μB": 0, "highest_filled_orbital": {"eV": -0.22, "percent_on_the_guest": 9}, "lowest_empty_orbital": {"eV": 1.02, "percent_on_the_guest": 3}}}}}, "structure": {"host": {"relaxed_in": "r²SCAN+rVV10", "relaxed_by": "our DFT code", "cell": {"a": 8.738, "c": 31.27}, "sites": [["Bi", "18h", 0.1658, 0.8342, 0.7317], ["Sb", "6c", 0, 0, 0.3973], ["Te", "3a", 0, 0, 0], ["Te", "6c", 0, 0, 0.2124], ["Te", "9e", 0.5, 0, 0], ["Te", "18h", 0.162, 0.838, 0.5479]], "starting_structure": "an ordered model of a disordered alloy, made by putting other elements into a structure from the Materials Project or the Crystallography Open Database and relaxing it with the learned potential PET-OMat"}, "defect_in_r²SCAN+rVV10": {"supercell_vectors_Å": [[-4.369, -2.523, -10.423], [8.738, 5.045, -10.423], [0.0, -15.135, 0.0]], "the_16_nearest_atoms_from_the_guest_by_charge_Å": {"+4": [["Te", -1.89, -1.1, -1.64], ["Te", 0.0, -2.29, 1.5], ["Te", -1.99, 1.15, 1.49], ["Te", 1.87, -1.14, -1.65], ["Te", -0.05, 2.19, -1.65], ["Te", 2.02, 1.17, 1.5], ["Sb", 0.0, 0.0, -3.63], ["Bi", -0.05, 2.47, 3.6], ["Bi", 2.12, -1.28, 3.6], ["Bi", -2.17, -1.26, 3.65], ["Bi", -2.28, 3.85, -0.36], ["Bi", 2.19, -3.91, -0.36], ["Bi", -4.5, 0.14, -0.41], ["Bi", -2.13, -3.97, -0.41], ["Bi", 2.34, 3.85, -0.43], ["Bi", 4.51, 0.1, -0.44]], "0": [["Sb", -2.09, -1.19, 0.9], ["Te", 0.52, 0.32, 2.64], ["Te", 0.56, -2.3, -1.34], ["Te", -1.72, 1.66, -1.33], ["Bi", 2.66, -1.0, 0.89], ["Bi", 0.46, 2.83, 0.9], ["Te", 2.66, 1.55, -1.24], ["Bi", 0.49, 0.3, -3.33], ["Te", -3.95, -2.27, -1.29], ["Te", -1.72, -3.56, 2.61], ["Te", -3.96, 0.33, 2.62], ["Bi", 0.47, -4.78, 0.81], ["Bi", -3.91, 2.83, 0.82], ["Bi", -3.86, 0.29, -3.3], ["Bi", -1.7, -3.47, -3.31], ["Te", 2.65, -3.54, 2.61]]}}}, "notes": {"on all the methods": ["Charges from +4 to 0 were calculated, in a supercell of 60 atoms whose images lie 11.6 Å apart. There, at one mean-value k-point, away from Γ, VASP relaxed 164 defect structures with PBEsol, and then, with r²SCAN+rVV10, the best at each charge that the defect held. A relaxation stops, often at its first step in the second functional, once it is predicted to gain under 4 meV more in the first or 8 meV in the second (16 after its first step), and that gain is counted. One that runs out of steps may have up to 50 meV left. The size correction (after Kumagai and Oba) uses a static permittivity of 25 to 128 by axis. Of the structures in PBEsol, 120 began from random places, at charges of +4, +3, +2, +1 and 0, and 31 of these came to no usable end. An earlier best structure at each such charge was also relaxed further in PBEsol, towards a tolerance of 0.2 meV. Where PBEsol left other forms near the best there, the lowest few were relaxed in r²SCAN+rVV10 too. Last, three in PBEsol began from the best structure of a nearby charge. That stage, with its finds carried to nearby charges, lowered the first supercell's own state by 0.06 eV at 0. Since the first supercell's size can decide between close structures, two more of them, at a charge of 0, were relaxed in r²SCAN+rVV10 in a larger one too. No clearly lower state came of that. After all that, one more structure was supplied, since other runs of ours suggested a lower state or a further stable charge. At +4 there was one that we had reached by relaxations, at this charge or others, from a starting structure with the guest in a host atom's place and that atom beside it. That one was relaxed in r²SCAN+rVV10 in the first supercell and, if it was sound there, in the larger one, which decides. That lowered r²SCAN+rVV10's own state by 0.67 eV at +4. Each form that we had reached so was also tried in PBEsol at any nearby charge where it seemed promising, and only the best were supplied.", "But for what was supplied, only its likeliest places and some random ones were calculated, so a lower one may have been missed.", "A guest that takes a host atom's site, and leaves that atom between the others, can count as this defect too, but the search often misses such forms. The values aren't compared with those of the two as separate defects, which may cost less.", "Only the nearest neighbours are listed, so longer bonds may be left out.", "Every value leaves out spin–orbit coupling, which in r²SCAN+rVV10 narrows the host's gap by 0.46 eV (84%). It is strong in the 5d shell of Pt, so any level or spin that involves that shell is less sure.", "The host was relaxed with its symmetry kept. On a coarser k-mesh that both codes took, VASP's gap with the supercell's PAW files differs from our DFT code's in HSE06 by −0.063 eV (−9.0%), and in DD-RSH-CAM by −0.051 eV (−9.0%). The conduction-band bottom is set by our DFT code's gap, so depths below it from VASP's cells would change by as much against VASP's own.", "DD-RSH-CAM's share of exact exchange comes from the electronic permittivity in r²SCAN, and wasn't made self-consistent. Fitted to the screening in the random-phase approximation on r²SCAN's bands, its inverse range is 1.16 Å⁻¹.", "Spin–orbit coupling closes the host's gap in r²SCAN, or nearly does, and may invert its bands, so that gap's change may understate how far the edges move.", "The search can still miss a lower structure. In 91 settled defects of a random sample, twelve further random starting structures at each charge that they held lowered the least energy at some Fermi level by over 0.1 eV in 11, in r²SCAN's first supercell. The median of those falls was 0.4 eV (17% of the gap), and the largest 1.9 eV. Counting unstable charges too, 27 of 424 states fell by over 0.1 eV. This record's search had one more round than was tested there, and how often that still misses a structure wasn't measured.", "At a charge of 0, the search's last stage replaced its earlier state, for a gain of under 0.5 eV. That earlier state could still be the lower in a larger supercell or a hybrid.", "To scale any error here, 0.1 eV is 14% of this crystal's gap in HSE06. The tests and other runs of ours that the methods' notes cite mostly used earlier builds of the programs."], "on r²SCAN+rVV10": ["Aligned by the mean electrostatic potential, HSE06's valence-band top lies 0.16 eV below r²SCAN+rVV10's, and its conduction-band bottom level with r²SCAN+rVV10's, whose gap is 0.53 eV with the supercell's settings. Unless it is said below, a deep level stays put while those edges move, so its depth changes by that edge's shift.", "With r²SCAN+rVV10, VASP also relaxed the states that are stable or nearly so in a larger supercell, of 120 atoms whose images lie 16.9 Å apart, and corrected them likewise. That changed their energies by +0.06 eV at +4, +0.16 eV at +3, +0.07 eV at +1 and +0.14 eV at 0. In that cell they and the perfect crystal were last relaxed with four k-points in place of one, which by itself changed their energies by up to 0.12 eV, except that a state with a trapped or a widely spread carrier kept one, and takes that change from a state without it. The results include those changes, while the structures and the relaxation that follows a capture are the first cell's. Any other charge takes the change of the nearest one that was repeated. Counting from the valence-band top, the first cell alone gave (+4/0) at 0.04 eV. A still larger cell might move the formation energy by up to as much again, either way.", "The level (+4/0) takes more than one electron at once (negative U), and there the charge +3 lies 0.22 eV higher, +2 lies 0.09 eV higher and +1 lies 0.06 eV higher.", "At a charge of +4, it has 6 Te at 2.73 to 2.77 Å, and one Sb atom has moved 3.2 Å away from it. At a charge of 0, it has 1 Sb at 2.57 Å, 3 Te at 2.72 Å and 2 Bi at 2.99 Å.", "These energies put the crystal 1 meV per atom above its competing phases of other formulas, which is within the functional's error, so it is taken as level with them, which narrows the chemical potentials' range or fixes them. From its element at 0 K, whatever else that would form, it costs 1.14 eV less.", "The following capture's numbers are only for information, and aren't settled, since a carrier has a wide orbital, which so small a cell confines. At a charge of +4 the defect can capture an electron from the conduction-band bottom, which frees 0.42 eV. The atoms then rearrange, by 64.8 amu^½ Å in mass-weighted distance. An atom moves by 1.5 Å or more, even to the nearest copy of the final structure. Any error in HSE06's gap passes into these energies. So this capture's relaxation may include a step from one well to another, which one pair of parabolas doesn't describe, and no phonon energy, Huang–Rhys factor, barrier or width is given. This capture is at the level (+4/+3), 0.28 eV above the valence-band top and 0.42 eV below the conduction-band bottom. That isn't among the levels above, since the state at a charge of +3 misses being stable by 0.22 eV where it comes nearest. In that state, with one unpaired electron, it has 6 Te at 2.77 Å. The guest has a host atom's site at a charge of +4 but not at +3, so the zero-phonon line and any relaxation energy include that rearrangement, which a capture may not bring about.", "Where Pt has a partly filled d or f shell, its levels are less sure, since r²SCAN misplaces such a shell. No run was made at a negative charge, since the search stops where PBEsol shows no level of the defect's own for more electrons, so such a state isn't ruled out. That near the valence-band top, and at so high a charge, (+4/0) may not lie in the gap at all, given the error of the correction for the cell's size.", "The level (+4/0) lies inside r²SCAN's own valence band, and would leave the gap if it moved with that edge to HSE06's.", "The chemical potentials rest on energies at 0 K in r²SCAN+rVV10, by our DFT code, of the elements, the host and any competing phases, each relaxed within its symmetry and searched for lower magnetic states in small cells. Those phases were picked from lists of known and predicted crystals by earlier calculations and learned potentials' estimates, so one may have been missed. Unmeasured cells that seem to be only the host with a little of the guest weren't counted.", "At a charge of +4 it has in effect taken one Sb's site in the first supercell, so the atom without a site is the host's."], "on HSE06": ["Our DFT code then relaxed the perfect cell and eight of the defect's structures in HSE06, on the same lattice but without dispersion forces. The perfect cell's atoms moved by up to 0.04 Å, which gained 0.05 eV, and the defect's structures were given the same moves beforehand. The valence-band top and the gap of 0.72 eV are HSE06's by our DFT code for the crystal's own cell, whose atoms were relaxed likewise, but on a k-mesh and with its symmetry kept. That widened the gap by 0.02 eV.", "At each structure's end our DFT code searched for a lower electronic state, with the net spin free. The atoms were held in that search, so it can miss a state that is lower only once they have moved. For the states that count it found none more than 0.03 eV lower.", "Last, this hybrid relaxed the defect straight from each supplied structure. At +4 that gave the state that counts, whose gain on relaxing is from there.", "With r²SCAN+rVV10, VASP also relaxed the states that are stable or nearly so in a larger supercell, of 120 atoms whose images lie 16.9 Å apart, and corrected them likewise. That changed their energies by +0.06 eV at +4, +0.16 eV at +3, +0.07 eV at +1 and +0.14 eV at 0. In that cell they and the perfect crystal were last relaxed with four k-points in place of one, which by itself changed their energies by up to 0.12 eV, except that a state with a trapped or a widely spread carrier kept one, and takes that change from a state without it. HSE06 wasn't run in that cell, and its energies at those charges are given the same changes. Any other charge takes the change of the nearest one that was repeated.", "As the Fermi level rises through the gap, the defect's charge goes from +4 to +1, then 0. (+4/+1) lies 0.12 eV above the valence-band top and 0.60 eV below the conduction-band bottom. It takes more than one electron at once (negative U), and there the charge +3 lies 0.14 eV higher and +2 lies 0.10 eV higher. (+1/0) lies 0.16 eV above the valence-band top and 0.56 eV below the conduction-band bottom. No negative state was found to be stable in the gap.", "Counting from the valence-band top, the study from r²SCAN+rVV10's energies, in HSE06's gap of 0.70 eV on r²SCAN's structure, has (+4/0) at 0.06 eV.", "At a charge of +4, it has 6 Te at 2.70 to 2.75 Å, and one Sb atom has moved 3.2 Å away from it. At a charge of +1, with one unpaired electron, it has 6 Te at 2.78 to 2.81 Å and 2 Sb at 3.34 Å. At a charge of 0, it has 1 Sb at 2.56 Å, 3 Te at 2.69 to 2.73 Å and 2 Bi at 2.99 Å.", "The defect's own relaxation in HSE06 gained 0.02 eV at +4, 0.02 eV at +3, 0.01 eV at +2, 0.01 eV at +1 and 0.02 eV at 0.", "The following capture's numbers are only for information, and aren't settled, since one of its two states isn't counted as stable. At a charge of +4 the defect can capture an electron from the conduction-band bottom, which frees 0.46 eV. The atoms then rearrange, by 65.4 amu^½ Å in mass-weighted distance, and give 0.44 eV to phonons, so the emission peaks at 0.02 eV. Of that relaxation, 0.03 eV is the correction for the cell's size, mostly for the ions' polarisation beyond it. The motion and its forces are only those within the cell. An atom moves by 1.5 Å or more, even to the nearest copy of the final structure. Any error in HSE06's gap passes into these energies. So this capture's relaxation may include a step from one well to another, which one pair of parabolas doesn't describe, and no phonon energy, Huang–Rhys factor, barrier or width is given. This capture is at the level (+4/+3), 0.25 eV above the valence-band top and 0.46 eV below the conduction-band bottom. That isn't among the levels above, since the state at a charge of +3 misses being stable by 0.14 eV where it comes nearest. In that state, with one unpaired electron, it has 6 Te at 2.74 to 2.77 Å. The guest has a host atom's site at a charge of +4 but not at +3, so the zero-phonon line and any relaxation energy include that rearrangement, which a capture may not bring about.", "Where Pt has a partly filled d or f shell, its levels are less sure, since its starting structures and spins come mostly from semilocal functionals, and a hybrid too can misplace such a shell. No run was made at a negative charge, since the search stops where PBEsol shows no level of the defect's own for more electrons, so such a state isn't ruled out. That near the valence-band top, and at so high a charge, (+4/+1) may not lie in the gap at all, given the error of the correction for the cell's size.", "These further numbers aren't settled. Another state at a charge of +2 isn't counted, since a carrier is held only weakly or loosely, and a distortion that wasn't calculated might trap it. If it is counted, then by HSE06's own states, at +4, +3, +2, +1 and 0, (+4/+2) lies 0.11 eV above the valence-band top, and (+2/+1) lies 0.14 eV above the valence-band top. The energy of so spread a hole depends on the cell. At its one k-point, the perfect crystal's highest filled level lies 0.39 eV below the valence-band top, and the hole gains up to 0.06 eV by exchange with itself.", "At a charge of +4 it has in effect taken one Sb's site in the first supercell, so the atom without a site is the host's."], "on DD-RSH-CAM": ["Our DFT code then relaxed the perfect cell and eight of the defect's structures in DD-RSH-CAM, on the same lattice but without dispersion forces. The perfect cell's atoms moved by up to 0.02 Å, which gained 0.01 eV, and the defect's structures were given the same moves beforehand. The valence-band top and the gap of 0.56 eV are DD-RSH-CAM's by our DFT code for the crystal's own cell, whose atoms were relaxed likewise, but on a k-mesh and with its symmetry kept. That hardly changed the gap. DD-RSH-CAM's share of exact exchange falls from 100% at short range to 4% at long range, which is the inverse of the crystal's electronic permittivity, and is half way between at 0.4 Å.", "A carrier is widely spread in the hybrid. In so small a cell such a hole's exchange with itself and the size correction tend to make its level too deep, and it may really be shallow. The levels beside a charge of +1 aren't settled.", "At each structure's end our DFT code searched for a lower electronic state, with the net spin free. The atoms were held in that search, so it can miss a state that is lower only once they have moved. For the states that count it found none more than 0.03 eV lower.", "Last, this hybrid relaxed the defect straight from each supplied structure. At +4 that gave the state that counts, whose gain on relaxing is from there.", "With r²SCAN+rVV10, VASP also relaxed the states that are stable or nearly so in a larger supercell, of 120 atoms whose images lie 16.9 Å apart, and corrected them likewise. That changed their energies by +0.06 eV at +4, +0.16 eV at +3, +0.07 eV at +1 and +0.14 eV at 0. In that cell they and the perfect crystal were last relaxed with four k-points in place of one, which by itself changed their energies by up to 0.12 eV, except that a state with a trapped or a widely spread carrier kept one, and takes that change from a state without it. DD-RSH-CAM wasn't run in that cell, and its energies at those charges are given the same changes. Any other charge takes the change of the nearest one that was repeated.", "As the Fermi level rises through the gap, the defect's charge seems to go from +1 to 0. (+1/0) isn't settled, and came out 0.11 eV above the valence-band top and 0.45 eV below the conduction-band bottom. No negative state was found to be stable in the gap.", "Counting from the valence-band top, the study from r²SCAN+rVV10's energies, in HSE06's gap of 0.7 eV, has (+4/0) at 0.06 eV. That puts (+4/0) 0.64 eV below HSE06's conduction-band bottom.", "At a charge of +1, with one unpaired electron, it has 6 Te at 2.79 to 2.82 Å and 2 Sb at 3.34 Å. At a charge of 0, it has 1 Sb at 2.56 Å, 3 Te at 2.70 to 2.74 Å and 2 Bi at 3.00 Å.", "At a charge of +4 it can rearrange, but the best such structure that was found misses being stable by 0.30 eV where it comes nearest: it has 6 Te at 2.71 to 2.76 Å, and one Sb atom has moved 3.2 Å away from it.", "The defect's own relaxation in DD-RSH-CAM gained 0.01 eV at +4, 0.01 eV at +3, 0.01 eV at +2, 0.01 eV at +1 and 0.02 eV at 0. At a charge of +1 a carrier has a wide orbital, which in so small a cell gains up to 0.06 eV too much by exchange with itself, so it may be bound that much less.", "Where Pt has a partly filled d or f shell, its levels are less sure, since its starting structures and spins come mostly from semilocal functionals, and a hybrid too can misplace such a shell. No run was made at a negative charge, since the search stops where PBEsol shows no level of the defect's own for more electrons, so such a state isn't ruled out.", "These further numbers aren't settled. Another state at a charge of +2 isn't counted, since a carrier is held only weakly or loosely, and a distortion that wasn't calculated might trap it. If it is counted, then by DD-RSH-CAM's own states, at +4, +3, +2, +1 and 0, (+2/+1) lies 0.00 eV above the valence-band top. The energy of so spread a hole depends on the cell. At its one k-point, the perfect crystal's highest filled level lies 0.43 eV below the valence-band top, and the hole gains up to 0.06 eV by exchange with itself."]}, "run_times": ["HSE06 single point, with a search for lower states, in our DFT code (60 atoms): 739 s on 8 vCPUs (Intel Xeon).", "HSE06 relaxation, with a search for lower states, in our DFT code, 8 runs (60 to 61 atoms): 371 to 3,099 s each on 8 vCPUs (AMD EPYC, Intel Xeon).", "HSE06 band edges of the host in our DFT code, 2 runs (20 atoms): 40 to 47 s each on 16 vCPUs (AMD EPYC).", "HSE06 relaxation of the host's own cell in our DFT code (20 atoms): 63 s on 8 vCPUs (AMD EPYC).", "DD-RSH-CAM single point, with a search for lower states, in our DFT code (60 atoms): 834 s on 8 vCPUs (Intel Xeon).", "DD-RSH-CAM relaxation, with a search for lower states, in our DFT code, 8 runs (60 to 61 atoms): 771 to 2,231 s each on 8 vCPUs (AMD EPYC, Intel Xeon).", "DD-RSH-CAM band edges of the host in our DFT code, 2 runs (20 atoms): 50 to 56 s each on 16 vCPUs (AMD EPYC).", "DD-RSH-CAM relaxation of the host's own cell in our DFT code (20 atoms): 223 s on 8 vCPUs (Intel Xeon).", "HSE06 relaxation, with a search for lower states, in our DFT code, 2 runs (61 atoms): 18 to 20 s each on one H100.", "HSE06 single point, with a search for lower states, in our DFT code (61 atoms): 18 s on one H100.", "DD-RSH-CAM relaxation, with a search for lower states, in our DFT code (61 atoms): 25 s on one H100.", "HSE06 single point of a reference in our DFT code (1 atoms): 9 s on 8 vCPUs (AMD EPYC).", "r²SCAN+rVV10 single point, with a search for lower states, in our DFT code, 3 runs (60 to 61 atoms): 180 to 322 s each on 8 vCPUs (AMD EPYC, Intel Xeon).", "r²SCAN+rVV10 single point of a reference in our DFT code (1 atoms): 4 s on 8 vCPUs (AMD EPYC)."]}